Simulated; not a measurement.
{"formula": "Cs2Se", "space_group": "Pnma", "property": "relaxed structure and formation energy", "method": {"name": "r²SCAN+rVV10", "program": "dft", "known_error": "On compounds with a large volume per atom in our tests, it missed measured formation enthalpies by 0.06 eV per atom and volumes by 1.7% on average. Its competing phases and elements may have used one too. Put on one zero, their energies agreed within 0.13 meV per atom in nine of ten, but about one magnetic run in fifty ended in another state."}, "notes": ["A learned potential took the relaxation's first steps, and DFT finished it. No distortion of lower symmetry was looked for, except any that an order of spins or orbitals brings, so the crystal may be unstable against one.", "The hull is built from a list of measured and predicted phases of these elements, in the same method. Most of those were relaxed by a learned potential and then loosely by DFT, which in a few left the potential's cell as it was.", "A label such as Cs1 counts that element's sites, in the structure's order.", "The formation energy is relative to bcc Cs and trigonal Se.", "The gap in r²SCAN+rVV10 is typically 20 to 30% too narrow, by our tests."], "structure": {"cell": {"a": 8.61, "b": 5.528, "c": 10.777}, "sites": [["Cs", "4c", 0.0292, 0.25, 0.1806], ["Cs", "4c", 0.1535, 0.25, 0.5729], ["Se", "4c", 0.2411, 0.25, 0.8893]], "relaxed_in": "r²SCAN+rVV10", "before_relaxation": {"source": "a calculated one from the Materials Project", "space_group": "Pnma", "cell": {"a": 8.964, "b": 5.543, "c": 10.89}, "sites": [["Cs", "4c", 0.0259, 0.25, 0.1718], ["Cs", "4c", 0.1451, 0.25, 0.5736], ["Se", "4c", 0.2452, 0.25, 0.8877]]}}, "values": {"formation_energy_eV_per_atom": -1.32, "energy_above_hull_meV_per_atom": 0, "cohesive_energy_eV_per_atom": 2.74, "band_gap_eV": 2.51, "gap_is_direct": false, "least_direct_gap_eV": 2.53, "density_g_per_cm3": 4.46, "volume_Å3_per_atom": 42.75, "magnetic_order": "none", "dimensions_of_bonding": 3, "is_polar": false, "nearest_neighbours_Å": {"Cs–Se": 3.49}, "neighbours": {"Cs1": "5 Se (1 at 3.63, 2 at 3.69 and 2 at 4.08 Å) and 5 Cs (2 at 4.06, 2 at 4.14 and 1 at 4.23 Å)", "Cs2": "4 Se (1 at 3.49, 2 at 3.52 and 1 at 3.57 Å) [CsSe₄ tetrahedron, angles 96 to 120°]", "Se": "9 Cs at 3.49 to 4.08 Å"}, "lowest_mixture_of_other_formulas": [{"formula": "Cs5Se3", "space_group": "I4/m", "share_of_atoms": 0.762, "formation_energy_eV_per_atom": -1.282, "structure_is_by_analogy": true}, {"formula": "Cs4Se", "space_group": "Fdd2", "share_of_atoms": 0.238, "formation_energy_eV_per_atom": -0.696, "structure_is_from": "Alexandria"}], "energy_above_that_mixture_meV_per_atom": -177}, "measured": ["Measured on Cs2Se (phase not stated): cohesive energy 2.85 eV per atom (heats of formation).", "Measured on Cs2Se (phase not stated): density 4.39 g/cm³ (pycnometric)."], "notes_on_the_results": {"notes": ["Another structure of this formula, one from the Materials Project in space group P2_1/c, is level with the crystal, and has nearly the same volume.", "The relaxed crystal is itself among the listed phases, one from the Materials Project, and the Materials Project or the COD lists a sample in its space group.", "No moments survive from a start with parallel spins.", "The band gap is indirect, from a point near k = (0, 0.43, 0) to Γ. The least direct gap lies at Γ. Here k is in the reciprocal axes of the conventional cell."]}, "run_times": {"relaxation_and_ground_state": ["r²SCAN+rVV10 single point (12 atoms, 24 k-points, spin-polarised): 7 s on 16 vCPUs (AMD EPYC).", "r²SCAN+rVV10 relaxation, 2 runs (12 atoms): 21 s (90 k-points, 2 steps) and 43 s (24 k-points, 7 steps) on 4 vCPUs.", "r²SCAN+rVV10 single point with band energies, 2 runs (12 atoms, 24 k-points): 3 s (bands at 14 k-points) and 3 s (bands at 59 k-points) on one H100 GPU.", "r²SCAN+rVV10 single point with band energies (12 atoms, 24 k-points, bands at 7 k-points): 13 s on 4 vCPUs (Intel Xeon 6975P-C).", "Together these used 7.0 vCPU-minutes and 5 s of an H100."]}}